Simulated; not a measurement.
{"formula": "La4SbPTe2", "space_group": "P2/m", "property": "Mössbauer parameters", "of": {"nucleus": "121Sb"}, "method": {"name": "r²SCAN+rVV10", "program": "dft", "known_error": "In our tests its isomer shifts missed 16 measured ones by 0.5 mm/s on average, and its quadrupole couplings missed 83 measured ones of various elements, three of them Sb's, by 10% in the median."}, "notes": ["The parameters are for atoms at rest. Velocities are for the γ ray of 37.13 keV. The coupling is eQVzz, for the ground level's tabulated quadrupole moment Q of −543 mb (Stone, IAEA, INDC(NDS)-0833, 2021).", "The isomer shift is against InSb, from the density at the nucleus by a straight line that is fitted to the measured shifts of 16 sites. In our tests that line put InSb itself at +0.47 mm/s, and not at zero. How well it ranks similar crystals hasn't been tested.", "Spin–orbit coupling is left out, which can move the gradients at and beside Sb and Te. In our tests it moved some heavy elements' by next to nothing, and Bi's in Bi₂Se₃ by over half."], "structure": {"cell": {"a": 7.797, "b": 4.474, "c": 7.88, "beta": 109.15}, "sites": [["La", "2m", 0.2712, 0, 0.7759], ["La", "2n", 0.258, 0.5, 0.2324], ["Sb", "1a", 0, 0, 0], ["P", "1e", 0.5, 0.5, 0], ["Te", "1f", 0, 0.5, 0.5], ["Te", "1g", 0.5, 0, 0.5]], "relaxed_in": "r²SCAN+rVV10", "starting_structure": "a calculated one from the Alexandria database"}, "values": {"sites": {"Sb": {"isomer_shift_mm_per_s": 1.17, "quadrupole_coupling_mm_per_s": -0.66, "Vzz_1e21_V_per_m2": 1.5, "asymmetry": 0.12, "Vzz_axis": "at 56° to its shortest bond (to La)"}}}, "ground_state": {"method": "r²SCAN+rVV10", "program": "dft", "energy_above_hull_meV_per_atom": 22, "magnetic_order": "none"}, "notes_on_the_results": {"notes": ["By Löwdin's projections, Sb's valence shell holds 1.50 s and 3.86 p electrons, of which the p orbital along the axis of Vzz holds 1.30 electrons, and the two across it 1.28 each on average. These counts move charge from anions to cations, so they compare only between sites with like neighbours, and to about 0.03 electron. In our tests an imbalance of under 0.2 electron followed the gradient poorly. In a few test crystals an s electron was worth about −19 mm/s of shift, and a p electron +1."]}, "run_times": {"this_property": ["r²SCAN+rVV10 single point with electric field gradients, 2 runs (8 atoms): 23 s (686 k-points) and 47 s (1,458 k-points) on 16 vCPUs (AMD EPYC).", "r²SCAN+rVV10 single point (8 atoms, 336 k-points): 19 s on 16 vCPUs (AMD EPYC).", "Together these used 24 vCPU-minutes."]}}